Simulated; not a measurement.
{"formula": "NiRhZnGa", "space_group": "F-43m", "property": "relaxed structure and formation energy", "method": {"name": "r²SCAN", "program": "dft", "known_error": "On alloys and other crystals with few anions or none in our tests, it missed measured formation enthalpies by 0.05 eV per atom and volumes by 1.5% on average. Its competing phases and elements may have used any of our builds. Put on one zero, their energies agreed within 0.13 meV per atom in nine of ten, but about one magnetic run in fifty ended in another state."}, "notes": ["A learned potential took the relaxation's first steps, and DFT finished it. No distortion of lower symmetry was looked for, except any that an order of spins or orbitals brings, so the crystal may be unstable against one.", "The hull is built from a list of measured and predicted phases of these elements, in the same method. Most of those were relaxed by a learned potential and then loosely by DFT, which in a few left the potential's cell as it was.", "In our tests the cohesive energies of 22 transition metals missed by 0.4 eV per atom on average, and a compound carries its elements' errors in proportion.", "The states at the Fermi level are averaged over about 0.1 eV.", "Our list of phases has no other structure of this formula, so none was compared."], "caution": "Some of these results are doubtful; see the notes after them.", "structure": {"cell": {"a": 5.87}, "sites": [["Ni", "4a", 0, 0, 0], ["Rh", "4b", 0.5, 0.5, 0.5], ["Zn", "4c", 0.25, 0.25, 0.25], ["Ga", "4d", 0.75, 0.75, 0.75]], "relaxed_in": "r²SCAN", "before_relaxation": {"source": "a calculated one from the Open Quantum Materials Database", "space_group": "F-43m", "cell": {"a": 5.934}, "sites": [["Ni", "4a", 0, 0, 0], ["Rh", "4b", 0.5, 0.5, 0.5], ["Zn", "4c", 0.25, 0.25, 0.25], ["Ga", "4d", 0.75, 0.75, 0.75]]}}, "values": {"formation_energy_eV_per_atom": -0.481, "energy_above_hull_meV_per_atom": 34, "cohesive_energy_eV_per_atom": 4.08, "band_gap_eV": 0.0, "states_at_fermi_level_per_eV_per_atom": 0.51, "unenhanced_sommerfeld_coefficient_mJ_per_K2_per_mol_of_atoms": 1.2, "density_g_per_cm3": 9.75, "volume_Å3_per_atom": 12.64, "magnetic_order": "none", "dimensions_of_bonding": 3, "is_polar": false, "nearest_neighbours_Å": {"Ni–Ga": 2.54, "Ni–Zn": 2.54, "Rh–Zn": 2.54}, "neighbours": {"Ni": "4 Zn at 2.54 Å, 4 Ga at 2.54 Å and 6 Rh at 2.93 Å", "Rh": "4 Zn at 2.54 Å, 4 Ga at 2.54 Å and 6 Ni at 2.93 Å", "Zn": "4 Ni at 2.54 Å, 4 Rh at 2.54 Å and 6 Ga at 2.93 Å", "Ga": "4 Ni at 2.54 Å, 4 Rh at 2.54 Å and 6 Zn at 2.93 Å"}, "lowest_mixture_of_other_formulas": [{"formula": "Rh4ZnGa3", "space_group": "R-3m", "share_of_atoms": 0.5, "formation_energy_eV_per_atom": -0.732, "structure_is_by_analogy": true}, {"formula": "Ni6Zn5Ga", "space_group": "P2/m", "share_of_atoms": 0.438, "formation_energy_eV_per_atom": -0.286, "structure_is_from": "Alexandria"}, {"formula": "Ni3ZnGa3", "space_group": "Ia-3d", "share_of_atoms": 0.035, "formation_energy_eV_per_atom": -0.393, "structure_is_from": "the Materials Project"}, {"formula": "Ni13Ga9", "space_group": "C2/m", "share_of_atoms": 0.027, "formation_energy_eV_per_atom": -0.376, "structure_is_from": "the Materials Project"}], "energy_above_that_mixture_meV_per_atom": 34}, "notes_on_the_results": {"notes": ["In a separate calculation of its elastic constants at 0 K, a strain lowered the structure's energy, so it came out mechanically unstable. These values are for it undistorted.", "The formation energy is relative to ferromagnetic fcc Ni, fcc Rh, hcp Zn and α-Ga.", "No lower state came from starting with parallel or opposed spins. The first, coarse run had moments, which died in the relaxation."]}, "run_times": {"relaxation_and_ground_state": ["The learned potential PET-OMat, first guess at the structure, which DFT may not use (4 atoms): 9 s on 4 vCPUs (AMD EPYC).", "r²SCAN single point, 8 runs: from 4 s (4 atoms, 9×9×9 k-mesh, light settings) to 34 s (8 atoms, 432 k-points, spin-polarised, light settings) on 4 vCPUs, summing to 92 s.", "r²SCAN relaxation, 3 runs (4 atoms, 4 steps): from 12 s (9×9×9 k-mesh, spin-polarised) to 19 s (16×16×16 k-mesh) on 4 vCPUs, summing to 43 s.", "r²SCAN single point with band energies (4 atoms, 1,024 k-points, bands at 145 k-points): 11 s on 4 vCPUs (Intel Xeon).", "Together these used 10 vCPU-minutes."]}}